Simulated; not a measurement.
{"formula": "Mg3Pd", "space_group": "Pnma", "property": "Bader charges", "method": {"name": "r²SCAN, with Bader's analysis of the density", "program": "our DFT code", "known_error": "In our tests on over 100 crystals, our DFT code's and VASP's mean charges of an element differed by 0.01 e in the median, and by about 0.3 e at most, in perchlorates, where our DFT code's match a calculation with all the electrons."}, "notes": ["A Bader charge is not an oxidation state: in a salt it's usually smaller, and in an alloy it also counts how the atoms share the space.", "Our own script averages the atoms' charges, and gives any maximum of the density on a bond between two like atoms of a non-metal or metalloid to those atoms.", "Electrons between the atoms, as in an electride, count as an atom's unless the density has a maximum there."], "caution": "The crystal's structure or ground state is in some doubt; see the notes after the results.", "values": {"mean_charges_e": {"Mg": 1.37, "Pd": -4.1}, "mean_basin_volumes_Å3": {"Mg": 8.8, "Pd": 52.9}}, "structure": {"cell": {"a": 7.29, "b": 8.157, "c": 5.341}, "sites": [["Mg", "4c", 0.0292, 0.25, 0.1048], ["Mg", "8d", 0.1707, 0.0569, 0.6219], ["Pd", "4c", 0.3736, 0.25, 0.9149]], "relaxed_in": "r²SCAN", "starting_structure": "a guess, made by putting other elements into another crystal's structure, and relaxing or resizing it with learned potentials"}, "ground_state": {"method": "r²SCAN", "program": "our DFT code", "energy_above_hull_meV_per_atom": 16, "magnetic_order": "none"}, "notes_on_the_results": {"notes": ["The remaining notes are on the crystal's structure and ground state.", "Another structure of this formula, a measured one (COD 8102899) in space group P6_3cm, lies 13 meV per atom below the crystal."]}, "run_times": {"this_property": ["Our DFT code, r²SCAN single point with Bader charges (16 atoms, 280 k-points): 25 s on 16 vCPUs (Intel Xeon)."]}}